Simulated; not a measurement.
{"formula": "BaGaSnH", "space_group": "P3m1", "property": "Pockels effect", "method": {"name": "r²SCAN perturbation theory for χ⁽²⁾, the Raman tensors, the Born charges and the vibrations at Γ, in a clamped cell at 0 K and at low optical frequency", "program": "The DFT code, with our own scripts for combining those by Veithen, Gonze and Ghosez's formula", "known_error": "The error of these figures isn't known, since our tests against measurement counted no such run."}, "notes": ["The values leave out spin–orbit coupling.", "The remaining notes are on the crystal's structure and ground state.", "With spin–orbit coupling a gap in r²SCAN is usually too narrow, so it needn't be nearer the real one than the gap without."], "caution": "Some of these results are doubtful; see the notes after them.", "values": {"largest_r_pm_per_V": null, "largest_n3r_pm_per_V": null, "largest_n3r_over_the_permittivity_along_the_field_pm_per_V": null}, "structure": {"cell": {"a": 4.561, "c": 5.387}, "sites": [["Ba", "1a", 0, 0, 0], ["Ga", "1b", "1/3", "2/3", 0.4172], ["Sn", "1c", "2/3", "1/3", 0.5419], ["H", "1b", "1/3", "2/3", 0.0985]], "relaxed_in": "r²SCAN", "starting_structure": "a calculated one from the Materials Project"}, "ground_state": {"method": "r²SCAN", "program": "dft", "energy_above_hull_meV_per_atom": 0, "magnetic_order": "none"}, "notes_on_the_results": {"notes": ["This run failed a check, so its figures are only in these notes, as calculated, and aren't given as values. In r²SCAN the least direct gap is only 0.55 eV, under our limit of 0.7 eV, below which a response of third order depends strongly on the gap, and may not be converged.", "The electrons' response keeps r²SCAN's own gap, which is about 0.8 eV on its k-mesh, though a mesh can miss the band edges. The cell is clamped, as above its acoustic resonances, so the part that a piezoelectric strain adds is left out.", "r in pm/V, with its electrons' and its ions' parts in brackets, and x along a and z along c: r₃₃ = +1.88 (−0.87, +2.75), r₂₂ = +1.10 (−0.38, +1.48), r₁₃ = −0.61 (−0.85, +0.25), r₅₁ = −0.37 (−1.51, +1.14), and symmetry gives the rest.", "The largest coefficient for any polarisation of the light and direction of the field is 1.88 pm/V, for light polarised along c and a field along c. The clamped permittivity along that field is 16.0.", "Of that coefficient, taken as positive, the electrons give −0.87 pm/V and the ions +2.75. The ions' largest part comes from the vibration at 102 cm⁻¹ (+2.56 pm/V, with its kinetic energy 58% on Ba, 30% on Sn and 12% on Ga).", "The electrons' refractive index n at low frequency is 4.271 for light polarised across c and 3.213 along it. A field E changes the refractive index n by −n³rE/2.", "The product n³r reaches 100 pm/V, for light polarised at θ = 85° from z and φ = 30° from x, and a field at θ = 63° from z and φ = 30° from x. There n is 4.257 and r is 1.30 pm/V, of which the electrons give +0.30 pm/V and the ions +1.00. The ions' largest parts come from the vibrations at 202 cm⁻¹ (+0.87 pm/V, with its kinetic energy 65% on Ga and 35% on Sn) and 91 cm⁻¹ (+0.27 pm/V, with 58% on Ba, 29% on Sn and 14% on Ga).", "The ratio of n³r to the clamped permittivity along the field reaches 4.96 pm/V, for light polarised at θ = 86° from z and φ = 30° from x, and a field at θ = 44° from z and φ = 31° from x. There n is 4.264, the clamped permittivity is 19.1, and r is 1.22 pm/V, of which the electrons give +0.49 pm/V and the ions +0.73. The ions' largest parts come from the vibrations at 202 cm⁻¹ (+0.69 pm/V, with its kinetic energy 65% on Ga and 35% on Sn) and 102 cm⁻¹ (−0.33 pm/V, with 58% on Ba, 30% on Sn and 12% on Ga).", "The remaining notes are on the crystal's structure and ground state.", "At its size, the gap in r²SCAN is typically 20 to 40% too narrow, by our tests, and can be under half the real one."]}, "run_times": {"this_property": ["r²SCAN DFPT Raman tensors and χ⁽²⁾ with their ground state (4 atoms, 5×5×5 k-mesh, 648-point k-mesh for the density and further k-points of its own for the field's response): 3.3 min on 16 vCPUs (AMD EPYC).", "r²SCAN DFPT Γ-point phonons, permittivity and Born charges with their ground state (4 atoms, 448 k-points, 1,183-point k-mesh for the density and further k-points of its own for the field's response): 34 s on 16 vCPUs (AMD EPYC).", "Together these used 62 vCPU-minutes."]}}